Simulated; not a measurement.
{"formula": "Ca2MgRh2Sn3", "space_group": "Cm", "property": "plasma frequency and Fermi velocity", "method": {"name": "r²SCAN", "program": "The DFT code and BoltzTraP2 26.3.1", "known_error": "In our tests on 28 metals, its plasma frequencies missed the measured ones by 13% in the median and were mostly too high, most of all in the magnets Fe and FeSn, at 1.7 and 2.6 times the measured."}, "notes": ["BoltzTraP2 interpolated the bands from 2360 irreducible k-points. The sums over the Fermi surface are at 300 K, without spin–orbit coupling. The plasma frequency is Drude's, unscreened. All electrons are taken to have one mean free path λ, which isn't calculated. Correlations that make electrons heavier are left out."], "values": {"plasma_frequency_eV": 3.72, "rms_fermi_velocity_1e5_m_per_s": 5.22, "resistivity_times_mean_free_path_1e-16_ohm_m2": 19.5, "lowest_plasma_frequency_eV": 3.07, "highest_plasma_frequency_eV": 4.49, "resistivity_times_mean_free_path_along_best_axis_1e-16_ohm_m2": 13.7, "resistivity_times_mean_free_path_along_worst_axis_1e-16_ohm_m2": 26.4}, "structure": {"cell": {"a": 10.588, "b": 4.4, "c": 7.597, "beta": 90.61}, "sites": [["Ca", "2a", 0, 0, 0], ["Ca", "2a", 0.1287, 0, 0.5025], ["Mg", "2a", 0.4066, 0, 0.3043], ["Rh", "2a", 0.2761, 0, 0.9921], ["Rh", "2a", 0.8524, 0, 0.5118], ["Sn", "2a", 0.4187, 0, 0.6969], ["Sn", "2a", 0.7114, 0, 0.806], ["Sn", "2a", 0.7176, 0, 0.2065]], "relaxed_in": "r²SCAN", "starting_structure": "a calculated one from the Open Quantum Materials Database"}, "ground_state": {"method": "r²SCAN", "program": "dft", "energy_above_hull_meV_per_atom": 38, "magnetic_order": "none"}, "notes_on_the_results": {"notes": ["The plasma frequency is 4.49 eV along b, 3.46 at 11° from c and 3.07 at 11° from the normal to the bc plane, with a root mean square of 3.72. On their own k-mesh, these sums have 0.43 states per eV and atom at the Fermi level.", "The resistivity times λ is 13.7 × 10⁻¹⁶ Ω m² along b, 23.5 at 9° from c and 26.4 at 9° from the normal to the bc plane, with a harmonic mean of 19.5."]}, "run_times": {"this_property": ["r²SCAN single point with band energies, 8 runs (8 atoms, 288 k-points): from 15 s (bands at 124 k-points) to 41 s (bands at 1,180 k-points) on 16 vCPUs (AMD EPYC), summing to 3.4 min.", "BoltzTraP2, band interpolation and Boltzmann transport, 4 runs (8 atoms, 5 bands): from 4 s (124 irreducible k-points) to 31 s (2,360 irreducible k-points) on 4 vCPUs (AMD EPYC), summing to 45 s.", "Together these used 57 vCPU-minutes."]}}